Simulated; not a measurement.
{"formula": "InP4N7", "space_group": "Pmn2_1", "property": "Seebeck coefficient against doping and temperature", "of": {"carriers": "holes"}, "method": {"name": "Boltzmann equation at a constant relaxation time, on HSE06's bands with spin–orbit coupling, as our own script fitted them to its levels and r²SCAN's", "program": "The DFT code and BoltzTraP2 26.3.1", "known_error": "In our only tests with gaps over 1 eV in r²SCAN, on three oxides and TiCoSb, whose gaps reach 2.2 eV, it fell short of all 14 measured coefficients, typically by a third. Our checks add no k-points between the lines that a note describes, so a value can occasionally be off by several times what they show, above all where many bands cross near an edge, as in a supercell."}, "notes": ["Each mass is that of one parabolic band with as many holes and the same conductivity or Seebeck coefficient.", "The values without an axis are for grains of all orientations side by side.", "While one sign of carrier conducts, the coefficient depends on how the relaxation time changes with energy, and not on its length. The second set of values has scattering in proportion to the density of states, which in doped crystals missed measurements by more, nearly always falling short, and sometimes had the wrong sign.", "Doping only moves the Fermi level in the static crystal's bands, which is crude at 10²¹ per cm³. Phonon drag and polarons are left out, and whether the crystal can be so doped or so heated isn't calculated.", "The remaining notes are on the crystal's structure and ground state.", "The gap in r²SCAN is typically 20 to 30% too narrow, by our tests."], "caution": "Some of these results are doubtful; see the notes after them.", "structure": {"cell": {"a": 12.233, "b": 4.982, "c": 4.672}, "sites": [["In", "2a", 0, 0.1729, 0], ["P", "4b", 0.119, 0.673, 0.4816], ["P", "4b", 0.2477, 0.8212, 0.9547], ["N", "2a", 0, 0.7485, 0.3692], ["N", "4b", 0.1345, 0.7532, 0.8101], ["N", "4b", 0.1511, 0.3699, 0.4084], ["N", "4b", 0.2133, 0.8794, 0.3066]], "relaxed_in": "r²SCAN", "starting_structure": "a calculated one from the Alexandria database"}, "values": {"net_doping_per_cm3": [1e+18, 1e+19, 1e+20, 1e+21], "seebeck_coefficient_microvolt_per_K": {"300 K": [656, 458, 262, 92], "600 K": [735, 537, 340, 152], "900 K": [774, 575, 377, 182]}, "seebeck_coefficient_with_scattering_by_density_of_states_microvolt_per_K": {"300 K": [624, 426, 230, 51], "600 K": [701, 503, 306, 127], "900 K": [753, 555, 358, 172]}, "seebeck_coefficient_by_axis_microvolt_per_K": {"a": {"300 K": [639, 440, 243, 53], "600 K": [692, 493, 295, 95], "900 K": [723, 524, 326, 126]}, "b": {"300 K": [664, 466, 271, 115], "600 K": [757, 559, 362, 174], "900 K": [793, 594, 396, 199]}, "c": {"300 K": [695, 496, 300, 129], "600 K": [778, 579, 381, 187], "900 K": [806, 608, 410, 209]}}, "conductivity_over_relaxation_time_1e18_per_ohm_m_s": {"300 K": [0.015, 0.15, 1.5, 13], "600 K": [0.013, 0.13, 1.3, 12], "900 K": [0.011, 0.11, 1.1, 10]}, "conductivity_over_relaxation_time_by_axis_1e18_per_ohm_m_s": {"a": {"300 K": [0.024, 0.24, 2.4, 17], "600 K": [0.016, 0.16, 1.6, 11], "900 K": [0.011, 0.11, 1.1, 8.5]}, "b": {"300 K": [0.013, 0.13, 1.3, 13], "600 K": [0.013, 0.13, 1.3, 12], "900 K": [0.012, 0.12, 1.2, 12]}, "c": {"300 K": [0.0083, 0.083, 0.85, 10], "600 K": [0.0099, 0.099, 1.0, 11], "900 K": [0.01, 0.1, 1.0, 11]}}, "fermi_level_below_the_valence_band_top_eV": {"300 K": [-0.14, -0.08, -0.02, 0.08], "600 K": [-0.33, -0.21, -0.09, 0.06], "900 K": [-0.54, -0.36, -0.18, 0.02]}, "conductivity_mass_in_electron_masses": {"300 K": [1.9, 1.9, 1.9, 2.1], "600 K": [2.2, 2.2, 2.2, 2.4], "900 K": [2.5, 2.5, 2.5, 2.7]}, "seebeck_mass_in_electron_masses": {"300 K": [3.5, 3.5, 3.5, 3.3], "600 K": [3.3, 3.2, 3.2, 3.1], "900 K": [2.9, 2.9, 2.9, 2.7]}, "highest_power_factor_over_relaxation_time_1e10_W_per_m_K2_s": {"300 K": 13, "600 K": 27, "900 K": 34}, "doping_at_that_power_factor_per_cm3": {"300 K": 4e+20, "600 K": 8e+20, "900 K": 1e+21}, "seebeck_coefficient_at_that_power_factor_microvolt_per_K": {"300 K": 154, "600 K": 169, "900 K": 182}, "gap_of_these_bands_eV": 3.76}, "ground_state": {"method": "r²SCAN", "program": "dft", "energy_above_hull_meV_per_atom": 61, "magnetic_order": "none"}, "notes_on_the_results": {"notes": ["The bands are r²SCAN's, corrected by a fit to HSE06's own levels at 38 k-points. Near the edges the fit misses a point that is left out of it by about 2 meV, on average.", "The bands have a gap of 3.76 eV, against a gap of 3.22 eV in r²SCAN with spin–orbit coupling.", "The sums count the calculated bands' states within 1.2 eV of the band edges, with BoltzTraP2's limit on the Fermi function's argument (fd._FD_XMAX) set to 60. For the second set, our script finds the mean squared velocity at each energy in bins of 0.005 meV, on up to eight randomly shifted k-meshes.", "BoltzTraP2 interpolated the bands from 864 k-points that symmetry leaves distinct, and misses further points near the edges by about 1 meV. The crystal's lattice planes lie up to 12.2 Å apart, so each k-point near a band edge was put on a line of 16 across the zone, at right angles to those planes. As a check, the sums were repeated with lines of half as many, and with a Fourier series that is smoother from one line to the next, each time with other random shifts. That changes the given tables of Seebeck coefficients and conductivities by 2% or less, with a coefficient's size taken as at least 86 μV/K and at most 500.", "The highest power factor is sought among the dopings of 10¹⁷ to 10²¹ per cm³ that give the coefficient the carriers' own sign, and leave the Fermi level within 0.5 eV of the gap. At 900 K it is still rising at one of those limits."]}, "run_times": {"this_property": ["r²SCAN+SOC single point with band energies, 7 runs (24 atoms, 32 k-points): from 12 s (bands at 4 k-points) to 55 s (bands at 89 k-points) on 16 vCPUs (AMD EPYC), summing to 3.6 min.", "Gaussian-process model of a hybrid's correction to the bands, 3 runs: 2 to 3 s each on 4 vCPUs (AMD EPYC), summing to 8 s.", "HSE06+SOC single point with band energies, 2 runs (24 atoms, 18 k-points, light settings): 3.2 min (bands at 12 k-points) and 4.8 min (bands at 18 k-points) on 16 vCPUs (AMD EPYC).", "r²SCAN+SOC single point with band energies, 7 runs (24 atoms, 32 k-points): from 95 s (bands at 94 k-points) to 2.9 min (bands at 93 k-points) on 16 vCPUs (Intel Xeon), summing to 15 min.", "BoltzTraP2, band interpolation and Boltzmann transport, 3 runs (24 atoms, 16 bands): from 58 s to 70 s (both of those: 864 irreducible k-points) on 4 vCPUs (AMD EPYC), summing to 3.1 min.", "Together these used 7.2 vCPU-hours."]}}